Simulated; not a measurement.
{"formula": "C12H8N4O9", "space_group": "P-1", "property": "band gap", "method": {"name": "HSE06, without phonons or spin–orbit coupling, but for the values that name the coupling", "program": "dft", "known_error": ""}, "notes": ["HSE06's band edges were sought on its k-mesh, at points where the ground state's bands lie at or near their edges, and where its own levels pointed to a narrower gap. So a place that symmetry doesn't fix is usually taken from those bands, and is only rough.", "Coordinates of k are in the reciprocal axes of the conventional cell."], "caution": "The crystal's structure or ground state is in some doubt; see the notes after the results.", "values": {"band_gap_eV": 3.26, "gap_type": "indirect, but nearly direct", "valence_top_at": "near k = (0, 0.33, −0.5)", "conduction_bottom_at": "near k = (0.26, −0.44, 0.35)", "least_direct_gap_eV": 3.28, "least_direct_gap_at": "near k = (0.26, −0.44, 0.35)", "band_gap_with_spin_orbit_eV": 3.26}, "structure": {"cell": {"a": 7.971, "b": 7.584, "c": 11.621, "alpha": 91.21, "beta": 93.22, "gamma": 112.35}, "sites": [["C", "2i", 0.0334, 0.2633, 0.0218], ["C", "2i", 0.1029, 0.2062, 0.9275], ["C", "2i", 0.1345, 0.3071, 0.1263], ["C", "2i", 0.1503, 0.788, 0.4576], ["C", "2i", 0.2095, 0.9811, 0.487], ["C", "2i", 0.2193, 0.6761, 0.5209], ["C", "2i", 0.2763, 0.2026, 0.9348], ["C", "2i", 0.312, 0.2973, 0.1441], ["C", "2i", 0.3389, 0.0585, 0.5793], ["C", "2i", 0.3728, 0.2428, 0.0397], ["C", "2i", 0.4018, 0.2648, 0.6135], ["C", "2i", 0.4073, 0.9418, 0.6391], ["H", "2i", 0.0995, 0.7283, 0.9865], ["H", "2i", 0.0517, 0.7239, 0.3859], ["H", "2i", 0.1595, 1.0734, 0.438], ["H", "2i", 0.1826, 0.5255, 0.5028], ["H", "2i", 0.3327, 0.1643, 0.8604], ["H", "2i", 0.3964, 0.6714, 0.6549], ["H", "2i", 0.4283, 0.5375, 0.2874], ["H", "2i", 0.5101, -0.0087, 0.71], ["O", "2i", 0.0531, 0.5547, 0.803], ["O", "2i", 0.0636, 0.0969, 0.7388], ["O", "2i", 0.1015, 0.3457, 0.3201], ["O", "2i", 0.1638, 0.8669, 0.1843], ["O", "2i", 0.3293, 0.3666, 0.5725], ["O", "2i", 0.3521, 0.6919, 0.0356], ["O", "2i", 0.406, 0.8518, 0.8802], ["O", "2i", 0.4119, 0.3448, 0.2366], ["O", "2i", 0.5407, 0.3219, 0.6907], ["N", "2i", 0.0064, 0.8575, 0.1793], ["N", "2i", 0.0561, 0.3705, 0.2208], ["N", "2i", 0.3445, 0.7554, 0.6087], ["N", "2i", 0.4489, 0.7666, 0.9578]], "relaxed_in": "r²SCAN+rVV10", "starting_structure": "a measured one from the Crystallography Open Database"}, "ground_state": {"method": "r²SCAN+rVV10", "program": "dft", "energy_above_hull_meV_per_atom": 484, "band_gap_eV": 2.43, "magnetic_order": "none"}, "notes_on_the_results": {"notes": ["At their nearest, the two edges' k-points lie 0.22 Å⁻¹ apart.", "Spin–orbit coupling doesn't change the gap in r²SCAN on this structure, and so is taken not to change HSE06's.", "The remaining notes are on the crystal's structure and ground state.", "The crystal's relaxation moved far from the starting structure.", "Its volume ends 9% smaller and its cell's b ends 6% shorter than in the measured structure from which it began. The calculation leaves out thermal and zero-point expansion."]}, "run_times": {"this_property": ["HSE06 single point with band energies (66 atoms, 18 k-points, bands at 8 k-points): 72 s on 32 vCPUs (Intel Xeon).", "r²SCAN single point, 2 runs (66 atoms): 11 s (18 k-points) and 21 s (75 k-points) on 16 vCPUs.", "r²SCAN single point with band energies, 3 runs (66 atoms, 18 k-points): from 14 s (bands at 30 k-points) to 36 s (bands at 52 k-points) on 16 vCPUs, summing to 79 s.", "r²SCAN+SOC single point with band energies (66 atoms, 18 k-points, with a search for the band edges over many further k-points): 21 s on 16 vCPUs (AMD EPYC).", "Together these used 74 vCPU-minutes.", "Of these, the runs added for a study of the band edges with spin–orbit coupling (methods run: r²SCAN, r²SCAN+SOC) used 35 vCPU-minutes.", "A calculation may also rest on runs that weren't added for it."]}}